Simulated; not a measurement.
{"formula": "Na2AgSnCl6", "space_group": "R3", "property": "Bader charges", "method": {"name": "r²SCAN+rVV10, with Bader's analysis of the density", "program": "our DFT code", "known_error": "In our tests on over 100 crystals, our DFT code's and VASP's mean charges of an element differed by 0.01 e in the median, and by about 0.3 e at most, in perchlorates, where our DFT code's match a calculation with all the electrons."}, "notes": ["A Bader charge is not an oxidation state: in a salt it's usually smaller, and in an alloy it also counts how the atoms share the space.", "Our own script averages the atoms' charges, and gives any maximum of the density on a bond between two like atoms of a non-metal or metalloid to those atoms.", "Electrons between the atoms, as in an electride, count as an atom's unless the density has a maximum there.", "The values leave out spin–orbit coupling."], "caution": "The crystal's structure or ground state is in some doubt; see the notes after the results.", "structure": {"cell": {"a": 6.821, "c": 18.495}, "sites": [["Na", "3a", 0, 0, 0], ["Na", "3a", 0, 0, 0.4951], ["Ag", "3a", 0, 0, 0.1956], ["Sn", "3a", 0, 0, 0.6919], ["Cl", "9b", 0.0403, 0.352, 0.2696], ["Cl", "9b", 0.0422, 0.702, 0.7695]], "relaxed_in": "r²SCAN+rVV10", "starting_structure": "a calculated one from the Alexandria database"}, "values": {"mean_charges_e": {"Na": 0.89, "Ag": 0.67, "Sn": 1.63, "Cl": -0.68}, "mean_basin_volumes_Å3": {"Na": 9.4, "Ag": 18.6, "Sn": 17.1, "Cl": 31.9}}, "ground_state": {"method": "r²SCAN+rVV10", "program": "our DFT code", "energy_above_hull_meV_per_atom": 67, "magnetic_order": "none"}, "notes_on_the_results": {"notes": ["The remaining notes are on the crystal's structure and ground state.", "In our runs, under 1% of the halogen-rich crystals that began from a measured structure were metals without moments. So the real crystal may distort, split its valences or take moments, and have a gap, though HSE06 seldom opened one in such a metal's own structure."]}, "run_times": {"this_property": ["Our DFT code, r²SCAN+rVV10 single point with Bader charges (10 atoms, 432 k-points): 25 s on 16 vCPUs (Intel Xeon)."]}}